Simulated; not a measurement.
{"formula": "Rb2Cu3NiF12", "space_group": "C2", "property": "orbital make-up of the electronic states", "method": {"name": "r²SCAN+U (U = 3 eV on Cu and 2.4 eV on Ni), with Löwdin's projections of the states", "program": "our DFT code", "known_error": "In our tests on eleven compounds of Cr to Ni, VASP's U, which acts on other orbitals than our DFT code's, gave the d states 1 to 9 points more of the valence edge, in one made the lowest empty state another band's, and moved the d states' centre up by up to 0.4 eV and the anion's p down by up to 0.6 in the five where those were compared, while another choice of orbitals often changes a share by 10 to 60% of itself."}, "notes": ["Our DFT code projects the states on free atoms' orbitals, made orthogonal by Löwdin's method, and our own script averages over energy, so counts and shares are approximate.", "A shell's centre is the mean energy of the middle 80% of its filled states, over all its element's atoms, and its marks are the means around their 10% and 90% points. Its count includes its share of the bonds, so a formally empty shell has one too.", "What a shell has below the lowest energy that is counted, as in the 2s bands of N, O and F, is left out, so its count can be short.", "Energies are from the valence-band top, and states are counted down to −12 eV, or −17 for Rb 4p. A shell may have gaps between its marks, so its centre is a mean and needn't be a level. Weight in a distant band can pull a mark far out, and the centre too.", "The U lowers the filled states of the shell that it acts on and raises the empty ones, so these figures depend on its size.", "The shares of the highest filled and the lowest empty state are means over any states that are degenerate with them. Those within 0.3 eV can differ, since a flatter band nearby can outweigh that state.", "The rest of the states lies in shells that aren't named, such as most elements' outer s, or in no orbital, as between the atoms. Most metals' empty p shells aren't projected on, so their neighbours' counts and shares take in part of that weight.", "These states are calculated without spin–orbit coupling, which would split Rb 4p.", "The remaining notes are on the crystal's structure and ground state.", "The crystal's structure is within 0.1 Å of space group C2/m.", "In our tests on five chlorides and bromides, the gap in r²SCAN with a U was up to 1.5 eV too narrow. We have tested no fluoride, whose gap may be several eV too narrow.", "r²SCAN+U can choose the wrong magnetic order, or give one to a crystal that really has none.", "Where Cu is beyond divalent, the gap and the moments can be false: r²SCAN with a U gave both to LaCuO₃, whose films are paramagnetic metals (Wang et al., arXiv:2504.07369, 2025).", "With a U, an order of the d orbitals can distort a crystal far more than it really does."], "caution": "The crystal's structure or ground state is in some doubt; see the notes after the results.", "structure": {"cell": {"a": 12.295, "b": 7.203, "c": 7.051, "beta": 123.99}, "sites": [["Rb", "4c", 0.1286, 0, 0.88], ["Cu", "2a", 0, 0.501, 0], ["Cu", "4c", 0.2495, 0.25, 0.5008], ["Ni", "2b", 0, 0.4987, 0.5], ["F", "4c", 0.0759, 0.5003, 0.8325], ["F", "4c", 0.1241, 0.2847, 0.1875], ["F", "4c", 0.1242, 0.7164, 0.1854], ["F", "4c", 0.1268, 0.2948, 0.5759], ["F", "4c", 0.1271, 0.6979, 0.5698], ["F", "4c", 0.1935, 0.9993, 0.4602]], "relaxed_in": "r²SCAN+U (U = 3 eV on Cu and 2.4 eV on Ni)", "starting_structure": "a calculated one from the Alexandria database"}, "values": {"filled_shells": {"Rb 4p": {"electrons_per_atom": 6.0, "centre_eV": -8.43, "lower_mark_eV": -8.5, "upper_mark_eV": -8.3}, "Cu 3d": {"electrons_per_atom": 8.8, "centre_eV": -4.71, "lower_mark_eV": -7.2, "upper_mark_eV": -1.5}, "Ni 3d": {"electrons_per_atom": 8.1, "centre_eV": -1.78, "lower_mark_eV": -4.8, "upper_mark_eV": -0.4}, "F 2p": {"electrons_per_atom": 5.7, "centre_eV": -3.09, "lower_mark_eV": -5.6, "upper_mark_eV": -1.5}}, "shares_within_0.3_eV_of_the_valence_band_top_percent": {"Cu 3d": 59, "F 2p": 38, "Ni 3d": 1, "the rest": 2}, "shares_within_0.3_eV_of_the_conduction_band_bottom_percent": {"Cu 3d": 60, "F 2p": 36, "Ni 3d": 1, "the rest": 3}, "shares_of_the_highest_filled_state_percent": {"Cu 3d": 57, "F 2p": 40, "Ni 3d": 1, "the rest": 2}, "shares_of_the_lowest_empty_state_percent": {"Cu 3d": 64, "F 2p": 32, "Ni 3d": 1, "the rest": 4}}, "ground_state": {"method": "r²SCAN+U", "program": "our DFT code", "energy_above_hull_meV_per_atom": 0, "magnetic_order": "antiferromagnetic", "kind_of_order_is_decided_in_this_method": false}, "notes_on_the_results": {"notes": ["The highest energy at which Rb 4p holds most of the states is −8.33 eV, and the next band begins 0.30 eV above that.", "The remaining notes are on the crystal's structure and ground state.", "The crystal's relaxation began in space group R-3m with 18 atoms in the primitive cell, and didn't keep that symmetry.", "The magnetic order is undecided, since the runs disagree on how the lowest states rank.", "Against the structure on which the magnetic orders were first compared, the lowest one's relaxation shifts atoms by up to 0.20 Å.", "The electrons with a U may settle in several states, and this is the lowest that a search found in this cell."]}, "run_times": {"this_property": ["Our DFT code, r²SCAN+U single point with density of states (36 atoms, 48 k-points, 384-point k-mesh for the density of states, spin-polarised): 9.9 min on 16 vCPUs (Intel Xeon)."]}}